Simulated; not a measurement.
{"material": "amorphous Zr₅₁P₂₀Ta₁₉Cu₁₀", "nominal_atomic_percent": {"Cu": 10.0, "P": 20.0, "Ta": 19.0, "Zr": 51.0}, "how_its_cells_were_made": "The learned potential PET-MAD-S 1.6 cooled 6 melts of about 100 atoms (starting temperature 2600 to 2900 K) at 29 to 32 K/ps, with its pressure corrected to DFT's, to 45% of their starting temperature, and then to 300 K in a few ps. VASP, in r²SCAN at one k-point, without spin, then relaxed each glass's atoms and volume at 0 K. So fast a quench leaves more disorder than a real glass has, and the composition may really crystallise or unmix.", "cell": "Number 6 of 6. One cell's values scatter about the glass's.", "atoms_in_the_cell": {"Cu": 10, "P": 21, "Ta": 19, "Zr": 52}, "structure": {"method": "A learned potential's quench, relaxed in r²SCAN by VASP.", "cubic_cell_side_angstrom": 12.453, "positions_angstrom": {"Cu": [[8.76, 9.76, 2.64], [1.02, 10.34, 4.26], [7.14, 8.01, 9.69], [10.18, 9.68, 6.78], [2.5, 7.0, 7.55], [9.46, 10.7, 0.51], [11.16, 9.84, 11.39], [2.27, 3.97, 7.15], [10.03, 0.85, 7.01], [8.64, 2.79, 5.98]], "P": [[4.83, 3.46, 9.72], [11.31, 6.96, 3.82], [11.66, 7.1, 12.01], [2.87, 1.6, 6.96], [8.27, 6.06, 10.5], [1.95, 5.16, 3.59], [3.43, 11.95, 10.2], [0.27, 9.69, 9.7], [7.84, 7.29, 7.43], [0.7, 0.79, 1.08], [6.78, 10.73, 3.7], [6.34, 9.06, 11.57], [10.92, 3.34, 6.57], [0.07, 1.08, 9.64], [5.66, 3.71, 4.84], [7.45, 3.44, 7.72], [3.52, 8.54, 1.46], [3.83, 10.35, 7.42], [9.66, 4.58, 1.65], [3.16, 0.99, 2.96], [11.52, 6.53, 7.79]], "Ta": [[9.96, 7.15, 5.96], [0.23, 3.49, 4.55], [7.41, 5.36, 5.82], [4.09, 10.37, 12.12], [8.57, 10.31, 10.5], [6.76, 11.35, 12.44], [9.12, 2.54, 0.18], [0.76, 0.93, 3.8], [7.96, 9.83, 7.76], [10.19, 4.65, 4.51], [3.15, 5.27, 9.28], [2.6, 8.94, 5.83], [8.29, 0.56, 10.83], [4.64, 0.24, 7.84], [3.38, 5.97, 1.72], [5.02, 3.07, 7.32], [5.94, 10.88, 6.17], [1.89, 3.15, 1.92], [12.03, 11.65, 5.83]], "Zr": [[1.12, 11.63, 11.37], [6.5, 1.94, 0.62], [5.5, 1.02, 10.45], [5.27, 8.09, 7.29], [7.9, 3.31, 3.21], [7.25, 5.12, 0.54], [4.45, 8.99, 3.93], [7.49, 3.46, 10.37], [6.1, 5.59, 8.79], [7.46, 0.61, 7.92], [11.33, 8.69, 1.63], [5.98, 5.93, 3.28], [10.89, 0.33, 11.88], [4.22, 4.06, 12.07], [3.04, 2.92, 4.77], [11.3, 2.51, 2.05], [5.67, 10.44, 9.45], [10.13, 2.28, 9.29], [10.81, 11.47, 8.81], [8.81, 6.78, 2.85], [3.03, 11.96, 5.27], [1.61, 11.64, 8.19], [0.34, 1.62, 6.95], [7.44, 8.47, 4.98], [0.46, 2.72, 11.72], [10.36, 1.4, 4.52], [1.56, 5.46, 11.9], [0.67, 6.97, 9.7], [10.88, 9.42, 4.32], [1.45, 8.59, 12.33], [6.26, 8.72, 1.69], [4.83, 3.03, 2.38], [2.6, 2.06, 9.53], [0.15, 8.9, 7.16], [4.34, 7.25, 11.43], [0.12, 4.17, 8.79], [8.43, 0.15, 2.17], [9.37, 5.11, 8.11], [2.11, 10.98, 1.99], [8.72, 8.08, 12.31], [10.04, 8.04, 9.32], [1.46, 7.84, 3.25], [10.47, 4.85, 11.39], [8.76, 11.52, 5.31], [11.36, 11.72, 2.39], [3.34, 0.97, 0.22], [5.09, 11.92, 2.21], [0.59, 6.06, 5.75], [6.31, 1.03, 4.82], [12.21, 5.51, 1.91], [3.92, 5.91, 5.44], [2.82, 9.09, 9.5]]}}, "density": {"method": "The volume that VASP's r²SCAN gave after the learned potential's quench.", "known_error": "Against 31 measured amorphous metals it was 3% high on average, and its root-mean-square error in a change was 9%.", "g_per_cm3": 8.14}, "resistivity": {"method": "Calculated by the Kubo–Greenwood formula, in r²SCAN without spin, by our plane-wave PAW DFT code, at 500 eV on a shifted 3×3×3 mesh. The formula's delta function is broadened to a half-width of 0.1 eV at 1/e of its height. The conductivity is averaged over the axes. The structure is VASP's relaxed one, with no thermal motion, so the temperature enters only by the Fermi function. Spin–orbit coupling, localisation beyond the cell, and a real sample's impurities, voids and surfaces are left out.", "known_error": "It narrowly missed our bar on 93 measured amorphous metals with under 40% of Mn, Fe and Co. It was about 10% low on average, and the root-mean-square error of the logarithm was 26% (32% among films), against 53% for one constant. By a split made afterwards, the 71 that are based on transition metals give 21% against 28%, with 83% of clearly different pairs in the right order, where our bar is 85%. All ten that measure over 300 µΩ cm came out at 0.4 to 0.7 of that. Only one of the 93 held nitrogen, and none was a boride or phosphide of an early transition metal.", "at_300_k_microohm_cm": 196.0, "at_other_broadenings_microohm_cm": {"0.05 eV": 202.0, "0.2 eV": 191.0, "0.4 eV": 180.0}, "notes_on_the_results": {"cautions": ["Among the checked alloys that were calculated at 100 to 200 µΩ cm, one constant did as well as this method (22%), so a small difference from another such alloy may not be real."]}}, "density_of_states": {"method": "Our sums over the same levels, in r²SCAN without spin, by our plane-wave PAW DFT code, each broadened by exp(−x²/s²) with s = 0.15 eV, and counting both spins.", "known_error": "It wasn't checked against measurements. A measured Sommerfeld coefficient is larger than the bare one, by the electrons' coupling to vibrations and spins.", "at_the_fermi_level_per_ev_and_atom": 0.71}, "run_times": ["r²SCAN ground state and Kubo–Greenwood sums in our DFT code (102 atoms): 328 s on 16 vCPUs (AMD EPYC)."]}